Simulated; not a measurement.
{"series": "Ga on the As site of GaAs in a stack of Al₀.₂₅Ga₀.₇₅As on GaAs(001), by its depth at interface 1, the (001) interface of GaAs under Al₀.₂₅Ga₀.₇₅As", "what_changes": "its depth, and with it the local bonds and strain, and the potential of any built-in field, which in a glass is an accident of this small cell", "about": "These values are gathered from the members' own records, and the series may have further members that aren't given here. A pair of members is compared in the methods that have both. The methods disagree on it if two put it in opposite orders, each by more than any stated margin, and it's otherwise too close to tell if one is within that margin. Signs are counted likewise. A percentage is null where the mean size is within the margin. Agreement between methods doesn't show that they're right.", "quantities": [{"quantity": "the level +2/+1, in eV over the valence edge of GaAs", "methods_and_checks": ["Plane-wave PAW DFT, with waves that fade out about a cutoff of 510 eV and end at 561, the one k-point (¼, ¼, ¼) and 0.01 eV of Gaussian smearing. The meta-GGA r²SCAN and the screened hybrid HSE06 each relaxed all the atoms, at a fixed lattice. Each cell is a periodic stack of 200 to 350 atoms or so, and a charge's images are corrected for in a model of layered dielectrics. Each charge has the lowest form that a search found near that site with the charge kept at the defect. Where a level lies outside the stack's gap, one of its charges is only metastable, and may lie several eV over a form that gives its carrier to the bands. A layer's band edges are calculated apart, in the same functional on a k-mesh, and lined up by the potential at its inner atoms. They are the bulk material's, and lack a thin layer's confinement, though a monolayer's are those of the lone sheet. A crystal's have r²SCAN's shift from spin–orbit coupling, which nothing else has, and a glass's lie in the tails of its bands. Against 10 measured levels of dangling bonds at Si and SiC under SiO₂, HSE06 was 0.58 eV off on average (28% of the gap). That failed our check, as it did no better between like cases than predicting no change. On Si its +1/0 levels were on average 0.31 eV too low (28%), and its 0/−1 levels 0.13 eV too high (12%). On SiC those of a C adatom over a second-layer C, which may not be the measured centre, were 2.01 eV too high (62%). Against 46 measured levels of main-group defects in bulk crystals, placed in the middle of such stacks' channels, HSE06 gave a value for 43, and was 0.13 eV off on average (7% of the gap). That missed our marks, but beat predicting no change between like cases. Against 24 measured levels of transition metals placed likewise, HSE06 was 0.18 eV off on average (13% of the gap). That passed our check. Against 7 measured valence offsets of heterojunctions, HSE06 was 0.12 eV off on average (23% of their size). That missed our marks, but beat predicting no change between like cases. HSE06's isotropic hyperfine couplings were a median of 22% from 9 measured ones. That missed our marks, but beat predicting no change between like cases."], "members": [{"member": "9.0 Å into the GaAs from interface 2, the (001) interface of Al₀.₂₅Ga₀.₇₅As under GaAs (at As49, which was bonded to four Ga)", "note": "A cell of twice the area moves HSE06's energy of charge +2 by +0.26 eV, +1 by +0.22 eV, 0 by +0.20 eV and −1 by +0.16 eV, so the values aren't converged to better than that.", "HSE06": -0.21, "HISS": -0.17, "TASK": -0.38}, {"member": "6.5 Å into the GaAs from interface 1, the (001) interface of GaAs under Al₀.₂₅Ga₀.₇₅As (at As65, which was bonded to four Ga)", "note": "A cell of twice the area moves HSE06's energy of charge +2 by +0.26 eV, +1 by +0.19 eV, 0 by +0.31 eV and −1 by +0.16 eV, so the values aren't converged to better than that.", "HSE06": -0.18, "HISS": -0.08, "TASK": -0.37}, {"member": "3.7 Å into the GaAs from interface 1, the (001) interface of GaAs under Al₀.₂₅Ga₀.₇₅As (at As82, which was bonded to four Ga)", "note": "A cell of twice the area moves HSE06's energy of charge +2 by +0.26 eV, +1 by +0.22 eV, 0 by +0.31 eV and −1 by +0.16 eV, so the values aren't converged to better than that.", "HSE06": -0.22, "HISS": -0.18, "TASK": -0.39}, {"member": "0.9 Å into the GaAs from interface 1, the (001) interface of GaAs under Al₀.₂₅Ga₀.₇₅As (at As97, which was bonded to four Ga)", "note": "A cell of twice the area moves HSE06's energy of charge +2 by +0.25 eV, +1 by +0.22 eV, 0 by +0.30 eV and −1 by +0.16 eV, so the values aren't converged to better than that.", "HSE06": -0.24, "HISS": -0.2, "TASK": -0.42}], "agreement": {"margin": 0.05, "HISS against HSE06": {"on_each_member's_sign": {"agree": 4, "disagree": 0}, "on_each_pair's_order": {"agree": 1, "disagree": 0, "too_close_to_tell": 5}, "mean_difference": 0.055, "mean_absolute_difference_as_percent_of_the_mean_size": 25.9, "mean_absolute_difference_in_changes_between_members_as_percent_of_their_mean_size": null}, "TASK against HSE06": {"on_each_member's_sign": {"agree": 4, "disagree": 0}, "on_each_pair's_order": {"agree": 0, "disagree": 0, "too_close_to_tell": 6}, "mean_difference": -0.177, "mean_absolute_difference_as_percent_of_the_mean_size": 83.5, "mean_absolute_difference_in_changes_between_members_as_percent_of_their_mean_size": null}}}, {"quantity": "the level +1/0, in eV over the valence edge of GaAs", "methods_and_checks": ["Plane-wave PAW DFT, with waves that fade out about a cutoff of 510 eV and end at 561, the one k-point (¼, ¼, ¼) and 0.01 eV of Gaussian smearing. The meta-GGA r²SCAN and the screened hybrid HSE06 each relaxed all the atoms, at a fixed lattice. Each cell is a periodic stack of 200 to 350 atoms or so, and a charge's images are corrected for in a model of layered dielectrics. Each charge has the lowest form that a search found near that site with the charge kept at the defect. Where a level lies outside the stack's gap, one of its charges is only metastable, and may lie several eV over a form that gives its carrier to the bands. A layer's band edges are calculated apart, in the same functional on a k-mesh, and lined up by the potential at its inner atoms. They are the bulk material's, and lack a thin layer's confinement, though a monolayer's are those of the lone sheet. A crystal's have r²SCAN's shift from spin–orbit coupling, which nothing else has, and a glass's lie in the tails of its bands. Against 10 measured levels of dangling bonds at Si and SiC under SiO₂, HSE06 was 0.58 eV off on average (28% of the gap). That failed our check, as it did no better between like cases than predicting no change. On Si its +1/0 levels were on average 0.31 eV too low (28%), and its 0/−1 levels 0.13 eV too high (12%). On SiC those of a C adatom over a second-layer C, which may not be the measured centre, were 2.01 eV too high (62%). Against 46 measured levels of main-group defects in bulk crystals, placed in the middle of such stacks' channels, HSE06 gave a value for 43, and was 0.13 eV off on average (7% of the gap). That missed our marks, but beat predicting no change between like cases. Against 24 measured levels of transition metals placed likewise, HSE06 was 0.18 eV off on average (13% of the gap). That passed our check. Against 7 measured valence offsets of heterojunctions, HSE06 was 0.12 eV off on average (23% of their size). That missed our marks, but beat predicting no change between like cases. HSE06's isotropic hyperfine couplings were a median of 22% from 9 measured ones. That missed our marks, but beat predicting no change between like cases."], "members": [{"member": "9.0 Å into the GaAs from interface 2, the (001) interface of Al₀.₂₅Ga₀.₇₅As under GaAs (at As49, which was bonded to four Ga)", "note": "A cell of twice the area moves HSE06's energy of charge +2 by +0.26 eV, +1 by +0.22 eV, 0 by +0.20 eV and −1 by +0.16 eV, so the values aren't converged to better than that.", "HSE06": 0.04, "HISS": 0.2, "TASK": -0.1, "r²SCAN": -0.12}, {"member": "6.5 Å into the GaAs from interface 1, the (001) interface of GaAs under Al₀.₂₅Ga₀.₇₅As (at As65, which was bonded to four Ga)", "note": "A cell of twice the area moves HSE06's energy of charge +2 by +0.26 eV, +1 by +0.19 eV, 0 by +0.31 eV and −1 by +0.16 eV, so the values aren't converged to better than that.", "HSE06": 0.0, "HISS": 0.11, "TASK": -0.11, "r²SCAN": -0.12}, {"member": "3.7 Å into the GaAs from interface 1, the (001) interface of GaAs under Al₀.₂₅Ga₀.₇₅As (at As82, which was bonded to four Ga)", "note": "A cell of twice the area moves HSE06's energy of charge +2 by +0.26 eV, +1 by +0.22 eV, 0 by +0.31 eV and −1 by +0.16 eV, so the values aren't converged to better than that.", "HSE06": 0.03, "HISS": 0.2, "TASK": -0.11, "r²SCAN": -0.12}, {"member": "0.9 Å into the GaAs from interface 1, the (001) interface of GaAs under Al₀.₂₅Ga₀.₇₅As (at As97, which was bonded to four Ga)", "note": "A cell of twice the area moves HSE06's energy of charge +2 by +0.25 eV, +1 by +0.22 eV, 0 by +0.30 eV and −1 by +0.16 eV, so the values aren't converged to better than that.", "HSE06": 0.03, "HISS": 0.19, "TASK": -0.11, "r²SCAN": -0.13}], "agreement": {"margin": 0.05, "HISS against HSE06": {"on_each_member's_sign": {"agree": 0, "disagree": 0, "too_close_to_tell": 4}, "on_each_pair's_order": {"agree": 0, "disagree": 0, "too_close_to_tell": 6}, "mean_difference": 0.15, "mean_absolute_difference_as_percent_of_the_mean_size": null, "mean_absolute_difference_in_changes_between_members_as_percent_of_their_mean_size": null}, "TASK against HSE06": {"on_each_member's_sign": {"agree": 0, "disagree": 0, "too_close_to_tell": 4}, "on_each_pair's_order": {"agree": 0, "disagree": 0, "too_close_to_tell": 6}, "mean_difference": -0.133, "mean_absolute_difference_as_percent_of_the_mean_size": null, "mean_absolute_difference_in_changes_between_members_as_percent_of_their_mean_size": null}, "r²SCAN against HSE06": {"on_each_member's_sign": {"agree": 0, "disagree": 0, "too_close_to_tell": 4}, "on_each_pair's_order": {"agree": 0, "disagree": 0, "too_close_to_tell": 6}, "mean_difference": -0.147, "mean_absolute_difference_as_percent_of_the_mean_size": null, "mean_absolute_difference_in_changes_between_members_as_percent_of_their_mean_size": null}}}, {"quantity": "the level 0/−1, in eV over the valence edge of GaAs", "methods_and_checks": ["Plane-wave PAW DFT, with waves that fade out about a cutoff of 510 eV and end at 561, the one k-point (¼, ¼, ¼) and 0.01 eV of Gaussian smearing. The meta-GGA r²SCAN and the screened hybrid HSE06 each relaxed all the atoms, at a fixed lattice. Each cell is a periodic stack of 200 to 350 atoms or so, and a charge's images are corrected for in a model of layered dielectrics. Each charge has the lowest form that a search found near that site with the charge kept at the defect. Where a level lies outside the stack's gap, one of its charges is only metastable, and may lie several eV over a form that gives its carrier to the bands. A layer's band edges are calculated apart, in the same functional on a k-mesh, and lined up by the potential at its inner atoms. They are the bulk material's, and lack a thin layer's confinement, though a monolayer's are those of the lone sheet. A crystal's have r²SCAN's shift from spin–orbit coupling, which nothing else has, and a glass's lie in the tails of its bands. Against 10 measured levels of dangling bonds at Si and SiC under SiO₂, HSE06 was 0.58 eV off on average (28% of the gap). That failed our check, as it did no better between like cases than predicting no change. On Si its +1/0 levels were on average 0.31 eV too low (28%), and its 0/−1 levels 0.13 eV too high (12%). On SiC those of a C adatom over a second-layer C, which may not be the measured centre, were 2.01 eV too high (62%). Against 46 measured levels of main-group defects in bulk crystals, placed in the middle of such stacks' channels, HSE06 gave a value for 43, and was 0.13 eV off on average (7% of the gap). That missed our marks, but beat predicting no change between like cases. Against 24 measured levels of transition metals placed likewise, HSE06 was 0.18 eV off on average (13% of the gap). That passed our check. Against 7 measured valence offsets of heterojunctions, HSE06 was 0.12 eV off on average (23% of their size). That missed our marks, but beat predicting no change between like cases. HSE06's isotropic hyperfine couplings were a median of 22% from 9 measured ones. That missed our marks, but beat predicting no change between like cases."], "members": [{"member": "9.0 Å into the GaAs from interface 2, the (001) interface of Al₀.₂₅Ga₀.₇₅As under GaAs (at As49, which was bonded to four Ga)", "note": "A cell of twice the area moves HSE06's energy of charge +2 by +0.26 eV, +1 by +0.22 eV, 0 by +0.20 eV and −1 by +0.16 eV, so the values aren't converged to better than that.", "HSE06": 0.39, "HISS": 0.48, "TASK": 0.27, "r²SCAN": 0.2}, {"member": "6.5 Å into the GaAs from interface 1, the (001) interface of GaAs under Al₀.₂₅Ga₀.₇₅As (at As65, which was bonded to four Ga)", "note": "A cell of twice the area moves HSE06's energy of charge +2 by +0.26 eV, +1 by +0.19 eV, 0 by +0.31 eV and −1 by +0.16 eV, so the values aren't converged to better than that.", "HSE06": 0.39, "HISS": 0.48, "TASK": 0.27, "r²SCAN": 0.2}, {"member": "3.7 Å into the GaAs from interface 1, the (001) interface of GaAs under Al₀.₂₅Ga₀.₇₅As (at As82, which was bonded to four Ga)", "note": "A cell of twice the area moves HSE06's energy of charge +2 by +0.26 eV, +1 by +0.22 eV, 0 by +0.31 eV and −1 by +0.16 eV, so the values aren't converged to better than that.", "HSE06": 0.39, "HISS": 0.47, "TASK": 0.27, "r²SCAN": 0.19}, {"member": "0.9 Å into the GaAs from interface 1, the (001) interface of GaAs under Al₀.₂₅Ga₀.₇₅As (at As97, which was bonded to four Ga)", "note": "A cell of twice the area moves HSE06's energy of charge +2 by +0.25 eV, +1 by +0.22 eV, 0 by +0.30 eV and −1 by +0.16 eV, so the values aren't converged to better than that.", "HSE06": 0.38, "HISS": 0.46, "TASK": 0.26, "r²SCAN": 0.18}], "agreement": {"margin": 0.05, "HISS against HSE06": {"on_each_member's_sign": {"agree": 4, "disagree": 0}, "on_each_pair's_order": {"agree": 0, "disagree": 0, "too_close_to_tell": 6}, "mean_difference": 0.085, "mean_absolute_difference_as_percent_of_the_mean_size": 21.9, "mean_absolute_difference_in_changes_between_members_as_percent_of_their_mean_size": null}, "TASK against HSE06": {"on_each_member's_sign": {"agree": 4, "disagree": 0}, "on_each_pair's_order": {"agree": 0, "disagree": 0, "too_close_to_tell": 6}, "mean_difference": -0.12, "mean_absolute_difference_as_percent_of_the_mean_size": 31.0, "mean_absolute_difference_in_changes_between_members_as_percent_of_their_mean_size": null}, "r²SCAN against HSE06": {"on_each_member's_sign": {"agree": 4, "disagree": 0}, "on_each_pair's_order": {"agree": 0, "disagree": 0, "too_close_to_tell": 6}, "mean_difference": -0.195, "mean_absolute_difference_as_percent_of_the_mean_size": 50.3, "mean_absolute_difference_in_changes_between_members_as_percent_of_their_mean_size": null}}}, {"quantity": "the level −1/−2, in eV over the valence edge of GaAs", "methods_and_checks": ["Plane-wave PAW DFT, with waves that fade out about a cutoff of 510 eV and end at 561, the one k-point (¼, ¼, ¼) and 0.01 eV of Gaussian smearing. The meta-GGA r²SCAN and the screened hybrid HSE06 each relaxed all the atoms, at a fixed lattice. Each cell is a periodic stack of 200 to 350 atoms or so, and a charge's images are corrected for in a model of layered dielectrics. Each charge has the lowest form that a search found near that site with the charge kept at the defect. Where a level lies outside the stack's gap, one of its charges is only metastable, and may lie several eV over a form that gives its carrier to the bands. A layer's band edges are calculated apart, in the same functional on a k-mesh, and lined up by the potential at its inner atoms. They are the bulk material's, and lack a thin layer's confinement, though a monolayer's are those of the lone sheet. A crystal's have r²SCAN's shift from spin–orbit coupling, which nothing else has, and a glass's lie in the tails of its bands. Against 10 measured levels of dangling bonds at Si and SiC under SiO₂, HSE06 was 0.58 eV off on average (28% of the gap). That failed our check, as it did no better between like cases than predicting no change. On Si its +1/0 levels were on average 0.31 eV too low (28%), and its 0/−1 levels 0.13 eV too high (12%). On SiC those of a C adatom over a second-layer C, which may not be the measured centre, were 2.01 eV too high (62%). Against 46 measured levels of main-group defects in bulk crystals, placed in the middle of such stacks' channels, HSE06 gave a value for 43, and was 0.13 eV off on average (7% of the gap). That missed our marks, but beat predicting no change between like cases. Against 24 measured levels of transition metals placed likewise, HSE06 was 0.18 eV off on average (13% of the gap). That passed our check. Against 7 measured valence offsets of heterojunctions, HSE06 was 0.12 eV off on average (23% of their size). That missed our marks, but beat predicting no change between like cases. HSE06's isotropic hyperfine couplings were a median of 22% from 9 measured ones. That missed our marks, but beat predicting no change between like cases."], "members": [{"member": "9.0 Å into the GaAs from interface 2, the (001) interface of Al₀.₂₅Ga₀.₇₅As under GaAs (at As49, which was bonded to four Ga)", "note": "A cell of twice the area moves HSE06's energy of charge +2 by +0.26 eV, +1 by +0.22 eV, 0 by +0.20 eV and −1 by +0.16 eV, so the values aren't converged to better than that.", "HSE06": 0.76, "HISS": 0.9, "TASK": 0.69, "r²SCAN": 0.56}, {"member": "6.5 Å into the GaAs from interface 1, the (001) interface of GaAs under Al₀.₂₅Ga₀.₇₅As (at As65, which was bonded to four Ga)", "note": "A cell of twice the area moves HSE06's energy of charge +2 by +0.26 eV, +1 by +0.19 eV, 0 by +0.31 eV and −1 by +0.16 eV, so the values aren't converged to better than that.", "HSE06": 0.76, "HISS": 0.9, "TASK": 0.69, "r²SCAN": 0.56}, {"member": "3.7 Å into the GaAs from interface 1, the (001) interface of GaAs under Al₀.₂₅Ga₀.₇₅As (at As82, which was bonded to four Ga)", "note": "A cell of twice the area moves HSE06's energy of charge +2 by +0.26 eV, +1 by +0.22 eV, 0 by +0.31 eV and −1 by +0.16 eV, so the values aren't converged to better than that.", "HSE06": 0.76, "HISS": 0.9, "TASK": 0.69, "r²SCAN": 0.56}, {"member": "0.9 Å into the GaAs from interface 1, the (001) interface of GaAs under Al₀.₂₅Ga₀.₇₅As (at As97, which was bonded to four Ga)", "note": "A cell of twice the area moves HSE06's energy of charge +2 by +0.25 eV, +1 by +0.22 eV, 0 by +0.30 eV and −1 by +0.16 eV, so the values aren't converged to better than that.", "HSE06": 0.76, "HISS": 0.9, "TASK": 0.69, "r²SCAN": 0.56}], "agreement": {"margin": 0.05, "HISS against HSE06": {"on_each_member's_sign": {"agree": 4, "disagree": 0}, "on_each_pair's_order": {"agree": 0, "disagree": 0, "too_close_to_tell": 6}, "mean_difference": 0.14, "mean_absolute_difference_as_percent_of_the_mean_size": 18.4, "mean_absolute_difference_in_changes_between_members_as_percent_of_their_mean_size": null}, "TASK against HSE06": {"on_each_member's_sign": {"agree": 4, "disagree": 0}, "on_each_pair's_order": {"agree": 0, "disagree": 0, "too_close_to_tell": 6}, "mean_difference": -0.07, "mean_absolute_difference_as_percent_of_the_mean_size": 9.2, "mean_absolute_difference_in_changes_between_members_as_percent_of_their_mean_size": null}, "r²SCAN against HSE06": {"on_each_member's_sign": {"agree": 4, "disagree": 0}, "on_each_pair's_order": {"agree": 0, "disagree": 0, "too_close_to_tell": 6}, "mean_difference": -0.2, "mean_absolute_difference_as_percent_of_the_mean_size": 26.3, "mean_absolute_difference_in_changes_between_members_as_percent_of_their_mean_size": null}}}, {"quantity": "the formation energy of charge +2, in eV, with atoms exchanged with their elements and the Fermi level at the valence edge of GaAs", "methods_and_checks": ["Plane-wave PAW DFT, with waves that fade out about a cutoff of 510 eV and end at 561, the one k-point (¼, ¼, ¼) and 0.01 eV of Gaussian smearing. The meta-GGA r²SCAN and the screened hybrid HSE06 each relaxed all the atoms, at a fixed lattice. Each cell is a periodic stack of 200 to 350 atoms or so, and a charge's images are corrected for in a model of layered dielectrics. Each charge has the lowest form that a search found near that site with the charge kept at the defect. Where a level lies outside the stack's gap, one of its charges is only metastable, and may lie several eV over a form that gives its carrier to the bands. A layer's band edges are calculated apart, in the same functional on a k-mesh, and lined up by the potential at its inner atoms. They are the bulk material's, and lack a thin layer's confinement, though a monolayer's are those of the lone sheet. A crystal's have r²SCAN's shift from spin–orbit coupling, which nothing else has, and a glass's lie in the tails of its bands. Against 10 measured levels of dangling bonds at Si and SiC under SiO₂, HSE06 was 0.58 eV off on average (28% of the gap). That failed our check, as it did no better between like cases than predicting no change. On Si its +1/0 levels were on average 0.31 eV too low (28%), and its 0/−1 levels 0.13 eV too high (12%). On SiC those of a C adatom over a second-layer C, which may not be the measured centre, were 2.01 eV too high (62%). Against 46 measured levels of main-group defects in bulk crystals, placed in the middle of such stacks' channels, HSE06 gave a value for 43, and was 0.13 eV off on average (7% of the gap). That missed our marks, but beat predicting no change between like cases. Against 24 measured levels of transition metals placed likewise, HSE06 was 0.18 eV off on average (13% of the gap). That passed our check. Against 7 measured valence offsets of heterojunctions, HSE06 was 0.12 eV off on average (23% of their size). That missed our marks, but beat predicting no change between like cases. HSE06's isotropic hyperfine couplings were a median of 22% from 9 measured ones. That missed our marks, but beat predicting no change between like cases."], "members": [{"member": "9.0 Å into the GaAs from interface 2, the (001) interface of Al₀.₂₅Ga₀.₇₅As under GaAs (at As49, which was bonded to four Ga)", "note": "A cell of twice the area moves HSE06's energy of charge +2 by +0.26 eV, +1 by +0.22 eV, 0 by +0.20 eV and −1 by +0.16 eV, so the values aren't converged to better than that.", "HSE06": 2.79, "HISS": 2.86}, {"member": "6.5 Å into the GaAs from interface 1, the (001) interface of GaAs under Al₀.₂₅Ga₀.₇₅As (at As65, which was bonded to four Ga)", "note": "A cell of twice the area moves HSE06's energy of charge +2 by +0.26 eV, +1 by +0.19 eV, 0 by +0.31 eV and −1 by +0.16 eV, so the values aren't converged to better than that.", "HSE06": 2.8, "HISS": 2.86}, {"member": "3.7 Å into the GaAs from interface 1, the (001) interface of GaAs under Al₀.₂₅Ga₀.₇₅As (at As82, which was bonded to four Ga)", "note": "A cell of twice the area moves HSE06's energy of charge +2 by +0.26 eV, +1 by +0.22 eV, 0 by +0.31 eV and −1 by +0.16 eV, so the values aren't converged to better than that.", "HSE06": 2.81, "HISS": 2.87}, {"member": "0.9 Å into the GaAs from interface 1, the (001) interface of GaAs under Al₀.₂₅Ga₀.₇₅As (at As97, which was bonded to four Ga)", "note": "A cell of twice the area moves HSE06's energy of charge +2 by +0.25 eV, +1 by +0.22 eV, 0 by +0.30 eV and −1 by +0.16 eV, so the values aren't converged to better than that.", "HSE06": 2.85, "HISS": 2.91}], "agreement": {"margin": 0.05, "HISS against HSE06": {"on_each_member's_sign": {"agree": 4, "disagree": 0}, "on_each_pair's_order": {"agree": 0, "disagree": 0, "too_close_to_tell": 6}, "mean_difference": 0.0625, "mean_absolute_difference_as_percent_of_the_mean_size": 2.2, "mean_absolute_difference_in_changes_between_members_as_percent_of_their_mean_size": null}}}, {"quantity": "the formation energy of charge +1, in eV, with atoms exchanged with their elements and the Fermi level at the valence edge of GaAs", "methods_and_checks": ["Plane-wave PAW DFT, with waves that fade out about a cutoff of 510 eV and end at 561, the one k-point (¼, ¼, ¼) and 0.01 eV of Gaussian smearing. The meta-GGA r²SCAN and the screened hybrid HSE06 each relaxed all the atoms, at a fixed lattice. Each cell is a periodic stack of 200 to 350 atoms or so, and a charge's images are corrected for in a model of layered dielectrics. Each charge has the lowest form that a search found near that site with the charge kept at the defect. Where a level lies outside the stack's gap, one of its charges is only metastable, and may lie several eV over a form that gives its carrier to the bands. A layer's band edges are calculated apart, in the same functional on a k-mesh, and lined up by the potential at its inner atoms. They are the bulk material's, and lack a thin layer's confinement, though a monolayer's are those of the lone sheet. A crystal's have r²SCAN's shift from spin–orbit coupling, which nothing else has, and a glass's lie in the tails of its bands. Against 10 measured levels of dangling bonds at Si and SiC under SiO₂, HSE06 was 0.58 eV off on average (28% of the gap). That failed our check, as it did no better between like cases than predicting no change. On Si its +1/0 levels were on average 0.31 eV too low (28%), and its 0/−1 levels 0.13 eV too high (12%). On SiC those of a C adatom over a second-layer C, which may not be the measured centre, were 2.01 eV too high (62%). Against 46 measured levels of main-group defects in bulk crystals, placed in the middle of such stacks' channels, HSE06 gave a value for 43, and was 0.13 eV off on average (7% of the gap). That missed our marks, but beat predicting no change between like cases. Against 24 measured levels of transition metals placed likewise, HSE06 was 0.18 eV off on average (13% of the gap). That passed our check. Against 7 measured valence offsets of heterojunctions, HSE06 was 0.12 eV off on average (23% of their size). That missed our marks, but beat predicting no change between like cases. HSE06's isotropic hyperfine couplings were a median of 22% from 9 measured ones. That missed our marks, but beat predicting no change between like cases."], "members": [{"member": "9.0 Å into the GaAs from interface 2, the (001) interface of Al₀.₂₅Ga₀.₇₅As under GaAs (at As49, which was bonded to four Ga)", "note": "A cell of twice the area moves HSE06's energy of charge +2 by +0.26 eV, +1 by +0.22 eV, 0 by +0.20 eV and −1 by +0.16 eV, so the values aren't converged to better than that.", "HSE06": 2.58, "HISS": 2.69, "r²SCAN": 2.5}, {"member": "6.5 Å into the GaAs from interface 1, the (001) interface of GaAs under Al₀.₂₅Ga₀.₇₅As (at As65, which was bonded to four Ga)", "note": "A cell of twice the area moves HSE06's energy of charge +2 by +0.26 eV, +1 by +0.19 eV, 0 by +0.31 eV and −1 by +0.16 eV, so the values aren't converged to better than that.", "HSE06": 2.62, "HISS": 2.78, "r²SCAN": 2.5}, {"member": "3.7 Å into the GaAs from interface 1, the (001) interface of GaAs under Al₀.₂₅Ga₀.₇₅As (at As82, which was bonded to four Ga)", "note": "A cell of twice the area moves HSE06's energy of charge +2 by +0.26 eV, +1 by +0.22 eV, 0 by +0.31 eV and −1 by +0.16 eV, so the values aren't converged to better than that.", "HSE06": 2.59, "HISS": 2.69, "r²SCAN": 2.51}, {"member": "0.9 Å into the GaAs from interface 1, the (001) interface of GaAs under Al₀.₂₅Ga₀.₇₅As (at As97, which was bonded to four Ga)", "note": "A cell of twice the area moves HSE06's energy of charge +2 by +0.25 eV, +1 by +0.22 eV, 0 by +0.30 eV and −1 by +0.16 eV, so the values aren't converged to better than that.", "HSE06": 2.61, "HISS": 2.71, "r²SCAN": 2.54}], "agreement": {"margin": 0.05, "all methods": {"on_each_member's_sign": {"agree": 4, "disagree": 0}, "on_each_pair's_order": {"agree": 0, "disagree": 0, "too_close_to_tell": 6}}, "HISS against HSE06": {"on_each_member's_sign": {"agree": 4, "disagree": 0}, "on_each_pair's_order": {"agree": 0, "disagree": 0, "too_close_to_tell": 6}, "mean_difference": 0.117, "mean_absolute_difference_as_percent_of_the_mean_size": 4.5, "mean_absolute_difference_in_changes_between_members_as_percent_of_their_mean_size": null}, "r²SCAN against HSE06": {"on_each_member's_sign": {"agree": 4, "disagree": 0}, "on_each_pair's_order": {"agree": 0, "disagree": 0, "too_close_to_tell": 6}, "mean_difference": -0.0875, "mean_absolute_difference_as_percent_of_the_mean_size": 3.4, "mean_absolute_difference_in_changes_between_members_as_percent_of_their_mean_size": null}}}, {"quantity": "the formation energy of charge 0, in eV, with atoms exchanged with their elements", "methods_and_checks": ["Plane-wave PAW DFT, with waves that fade out about a cutoff of 510 eV and end at 561, the one k-point (¼, ¼, ¼) and 0.01 eV of Gaussian smearing. The meta-GGA r²SCAN and the screened hybrid HSE06 each relaxed all the atoms, at a fixed lattice. Each cell is a periodic stack of 200 to 350 atoms or so, and a charge's images are corrected for in a model of layered dielectrics. Each charge has the lowest form that a search found near that site with the charge kept at the defect. Where a level lies outside the stack's gap, one of its charges is only metastable, and may lie several eV over a form that gives its carrier to the bands. A layer's band edges are calculated apart, in the same functional on a k-mesh, and lined up by the potential at its inner atoms. They are the bulk material's, and lack a thin layer's confinement, though a monolayer's are those of the lone sheet. A crystal's have r²SCAN's shift from spin–orbit coupling, which nothing else has, and a glass's lie in the tails of its bands. Against 10 measured levels of dangling bonds at Si and SiC under SiO₂, HSE06 was 0.58 eV off on average (28% of the gap). That failed our check, as it did no better between like cases than predicting no change. On Si its +1/0 levels were on average 0.31 eV too low (28%), and its 0/−1 levels 0.13 eV too high (12%). On SiC those of a C adatom over a second-layer C, which may not be the measured centre, were 2.01 eV too high (62%). Against 46 measured levels of main-group defects in bulk crystals, placed in the middle of such stacks' channels, HSE06 gave a value for 43, and was 0.13 eV off on average (7% of the gap). That missed our marks, but beat predicting no change between like cases. Against 24 measured levels of transition metals placed likewise, HSE06 was 0.18 eV off on average (13% of the gap). That passed our check. Against 7 measured valence offsets of heterojunctions, HSE06 was 0.12 eV off on average (23% of their size). That missed our marks, but beat predicting no change between like cases. HSE06's isotropic hyperfine couplings were a median of 22% from 9 measured ones. That missed our marks, but beat predicting no change between like cases."], "members": [{"member": "9.0 Å into the GaAs from interface 2, the (001) interface of Al₀.₂₅Ga₀.₇₅As under GaAs (at As49, which was bonded to four Ga)", "note": "A cell of twice the area moves HSE06's energy of charge +2 by +0.26 eV, +1 by +0.22 eV, 0 by +0.20 eV and −1 by +0.16 eV, so the values aren't converged to better than that.", "HSE06": 2.62, "HISS": 2.89, "r²SCAN": 2.38}, {"member": "6.5 Å into the GaAs from interface 1, the (001) interface of GaAs under Al₀.₂₅Ga₀.₇₅As (at As65, which was bonded to four Ga)", "note": "A cell of twice the area moves HSE06's energy of charge +2 by +0.26 eV, +1 by +0.19 eV, 0 by +0.31 eV and −1 by +0.16 eV, so the values aren't converged to better than that.", "HSE06": 2.62, "HISS": 2.89, "r²SCAN": 2.38}, {"member": "3.7 Å into the GaAs from interface 1, the (001) interface of GaAs under Al₀.₂₅Ga₀.₇₅As (at As82, which was bonded to four Ga)", "note": "A cell of twice the area moves HSE06's energy of charge +2 by +0.26 eV, +1 by +0.22 eV, 0 by +0.31 eV and −1 by +0.16 eV, so the values aren't converged to better than that.", "HSE06": 2.62, "HISS": 2.89, "r²SCAN": 2.39}, {"member": "0.9 Å into the GaAs from interface 1, the (001) interface of GaAs under Al₀.₂₅Ga₀.₇₅As (at As97, which was bonded to four Ga)", "note": "A cell of twice the area moves HSE06's energy of charge +2 by +0.25 eV, +1 by +0.22 eV, 0 by +0.30 eV and −1 by +0.16 eV, so the values aren't converged to better than that.", "HSE06": 2.64, "HISS": 2.9, "r²SCAN": 2.41}], "agreement": {"margin": 0.05, "all methods": {"on_each_member's_sign": {"agree": 4, "disagree": 0}, "on_each_pair's_order": {"agree": 0, "disagree": 0, "too_close_to_tell": 6}}, "HISS against HSE06": {"on_each_member's_sign": {"agree": 4, "disagree": 0}, "on_each_pair's_order": {"agree": 0, "disagree": 0, "too_close_to_tell": 6}, "mean_difference": 0.267, "mean_absolute_difference_as_percent_of_the_mean_size": 10.2, "mean_absolute_difference_in_changes_between_members_as_percent_of_their_mean_size": null}, "r²SCAN against HSE06": {"on_each_member's_sign": {"agree": 4, "disagree": 0}, "on_each_pair's_order": {"agree": 0, "disagree": 0, "too_close_to_tell": 6}, "mean_difference": -0.235, "mean_absolute_difference_as_percent_of_the_mean_size": 9.0, "mean_absolute_difference_in_changes_between_members_as_percent_of_their_mean_size": null}}}, {"quantity": "the formation energy of charge −1, in eV, with atoms exchanged with their elements and the Fermi level at the valence edge of GaAs", "methods_and_checks": ["Plane-wave PAW DFT, with waves that fade out about a cutoff of 510 eV and end at 561, the one k-point (¼, ¼, ¼) and 0.01 eV of Gaussian smearing. The meta-GGA r²SCAN and the screened hybrid HSE06 each relaxed all the atoms, at a fixed lattice. Each cell is a periodic stack of 200 to 350 atoms or so, and a charge's images are corrected for in a model of layered dielectrics. Each charge has the lowest form that a search found near that site with the charge kept at the defect. Where a level lies outside the stack's gap, one of its charges is only metastable, and may lie several eV over a form that gives its carrier to the bands. A layer's band edges are calculated apart, in the same functional on a k-mesh, and lined up by the potential at its inner atoms. They are the bulk material's, and lack a thin layer's confinement, though a monolayer's are those of the lone sheet. A crystal's have r²SCAN's shift from spin–orbit coupling, which nothing else has, and a glass's lie in the tails of its bands. Against 10 measured levels of dangling bonds at Si and SiC under SiO₂, HSE06 was 0.58 eV off on average (28% of the gap). That failed our check, as it did no better between like cases than predicting no change. On Si its +1/0 levels were on average 0.31 eV too low (28%), and its 0/−1 levels 0.13 eV too high (12%). On SiC those of a C adatom over a second-layer C, which may not be the measured centre, were 2.01 eV too high (62%). Against 46 measured levels of main-group defects in bulk crystals, placed in the middle of such stacks' channels, HSE06 gave a value for 43, and was 0.13 eV off on average (7% of the gap). That missed our marks, but beat predicting no change between like cases. Against 24 measured levels of transition metals placed likewise, HSE06 was 0.18 eV off on average (13% of the gap). That passed our check. Against 7 measured valence offsets of heterojunctions, HSE06 was 0.12 eV off on average (23% of their size). That missed our marks, but beat predicting no change between like cases. HSE06's isotropic hyperfine couplings were a median of 22% from 9 measured ones. That missed our marks, but beat predicting no change between like cases."], "members": [{"member": "9.0 Å into the GaAs from interface 2, the (001) interface of Al₀.₂₅Ga₀.₇₅As under GaAs (at As49, which was bonded to four Ga)", "note": "A cell of twice the area moves HSE06's energy of charge +2 by +0.26 eV, +1 by +0.22 eV, 0 by +0.20 eV and −1 by +0.16 eV, so the values aren't converged to better than that.", "HSE06": 3.01, "HISS": 3.36, "r²SCAN": 2.58}, {"member": "6.5 Å into the GaAs from interface 1, the (001) interface of GaAs under Al₀.₂₅Ga₀.₇₅As (at As65, which was bonded to four Ga)", "note": "A cell of twice the area moves HSE06's energy of charge +2 by +0.26 eV, +1 by +0.19 eV, 0 by +0.31 eV and −1 by +0.16 eV, so the values aren't converged to better than that.", "HSE06": 3.01, "HISS": 3.36, "r²SCAN": 2.58}, {"member": "3.7 Å into the GaAs from interface 1, the (001) interface of GaAs under Al₀.₂₅Ga₀.₇₅As (at As82, which was bonded to four Ga)", "note": "A cell of twice the area moves HSE06's energy of charge +2 by +0.26 eV, +1 by +0.22 eV, 0 by +0.31 eV and −1 by +0.16 eV, so the values aren't converged to better than that.", "HSE06": 3.02, "HISS": 3.36, "r²SCAN": 2.58}, {"member": "0.9 Å into the GaAs from interface 1, the (001) interface of GaAs under Al₀.₂₅Ga₀.₇₅As (at As97, which was bonded to four Ga)", "note": "A cell of twice the area moves HSE06's energy of charge +2 by +0.25 eV, +1 by +0.22 eV, 0 by +0.30 eV and −1 by +0.16 eV, so the values aren't converged to better than that.", "HSE06": 3.02, "HISS": 3.37, "r²SCAN": 2.59}], "agreement": {"margin": 0.05, "all methods": {"on_each_member's_sign": {"agree": 4, "disagree": 0}, "on_each_pair's_order": {"agree": 0, "disagree": 0, "too_close_to_tell": 6}}, "HISS against HSE06": {"on_each_member's_sign": {"agree": 4, "disagree": 0}, "on_each_pair's_order": {"agree": 0, "disagree": 0, "too_close_to_tell": 6}, "mean_difference": 0.348, "mean_absolute_difference_as_percent_of_the_mean_size": 11.5, "mean_absolute_difference_in_changes_between_members_as_percent_of_their_mean_size": null}, "r²SCAN against HSE06": {"on_each_member's_sign": {"agree": 4, "disagree": 0}, "on_each_pair's_order": {"agree": 0, "disagree": 0, "too_close_to_tell": 6}, "mean_difference": -0.432, "mean_absolute_difference_as_percent_of_the_mean_size": 14.3, "mean_absolute_difference_in_changes_between_members_as_percent_of_their_mean_size": null}}}, {"quantity": "the formation energy of charge −2, in eV, with atoms exchanged with their elements and the Fermi level at the valence edge of GaAs", "methods_and_checks": ["Plane-wave PAW DFT, with waves that fade out about a cutoff of 510 eV and end at 561, the one k-point (¼, ¼, ¼) and 0.01 eV of Gaussian smearing. The meta-GGA r²SCAN and the screened hybrid HSE06 each relaxed all the atoms, at a fixed lattice. Each cell is a periodic stack of 200 to 350 atoms or so, and a charge's images are corrected for in a model of layered dielectrics. Each charge has the lowest form that a search found near that site with the charge kept at the defect. Where a level lies outside the stack's gap, one of its charges is only metastable, and may lie several eV over a form that gives its carrier to the bands. A layer's band edges are calculated apart, in the same functional on a k-mesh, and lined up by the potential at its inner atoms. They are the bulk material's, and lack a thin layer's confinement, though a monolayer's are those of the lone sheet. A crystal's have r²SCAN's shift from spin–orbit coupling, which nothing else has, and a glass's lie in the tails of its bands. Against 10 measured levels of dangling bonds at Si and SiC under SiO₂, HSE06 was 0.58 eV off on average (28% of the gap). That failed our check, as it did no better between like cases than predicting no change. On Si its +1/0 levels were on average 0.31 eV too low (28%), and its 0/−1 levels 0.13 eV too high (12%). On SiC those of a C adatom over a second-layer C, which may not be the measured centre, were 2.01 eV too high (62%). Against 46 measured levels of main-group defects in bulk crystals, placed in the middle of such stacks' channels, HSE06 gave a value for 43, and was 0.13 eV off on average (7% of the gap). That missed our marks, but beat predicting no change between like cases. Against 24 measured levels of transition metals placed likewise, HSE06 was 0.18 eV off on average (13% of the gap). That passed our check. Against 7 measured valence offsets of heterojunctions, HSE06 was 0.12 eV off on average (23% of their size). That missed our marks, but beat predicting no change between like cases. HSE06's isotropic hyperfine couplings were a median of 22% from 9 measured ones. That missed our marks, but beat predicting no change between like cases."], "members": [{"member": "9.0 Å into the GaAs from interface 2, the (001) interface of Al₀.₂₅Ga₀.₇₅As under GaAs (at As49, which was bonded to four Ga)", "note": "A cell of twice the area moves HSE06's energy of charge +2 by +0.26 eV, +1 by +0.22 eV, 0 by +0.20 eV and −1 by +0.16 eV, so the values aren't converged to better than that.", "HSE06": 3.77, "HISS": 4.26, "r²SCAN": 3.14}, {"member": "6.5 Å into the GaAs from interface 1, the (001) interface of GaAs under Al₀.₂₅Ga₀.₇₅As (at As65, which was bonded to four Ga)", "note": "A cell of twice the area moves HSE06's energy of charge +2 by +0.26 eV, +1 by +0.19 eV, 0 by +0.31 eV and −1 by +0.16 eV, so the values aren't converged to better than that.", "HSE06": 3.77, "HISS": 4.26, "r²SCAN": 3.14}, {"member": "3.7 Å into the GaAs from interface 1, the (001) interface of GaAs under Al₀.₂₅Ga₀.₇₅As (at As82, which was bonded to four Ga)", "note": "A cell of twice the area moves HSE06's energy of charge +2 by +0.26 eV, +1 by +0.22 eV, 0 by +0.31 eV and −1 by +0.16 eV, so the values aren't converged to better than that.", "HSE06": 3.77, "HISS": 4.26, "r²SCAN": 3.14}, {"member": "0.9 Å into the GaAs from interface 1, the (001) interface of GaAs under Al₀.₂₅Ga₀.₇₅As (at As97, which was bonded to four Ga)", "note": "A cell of twice the area moves HSE06's energy of charge +2 by +0.25 eV, +1 by +0.22 eV, 0 by +0.30 eV and −1 by +0.16 eV, so the values aren't converged to better than that.", "HSE06": 3.78, "HISS": 4.27, "r²SCAN": 3.15}], "agreement": {"margin": 0.05, "all methods": {"on_each_member's_sign": {"agree": 4, "disagree": 0}, "on_each_pair's_order": {"agree": 0, "disagree": 0, "too_close_to_tell": 6}}, "HISS against HSE06": {"on_each_member's_sign": {"agree": 4, "disagree": 0}, "on_each_pair's_order": {"agree": 0, "disagree": 0, "too_close_to_tell": 6}, "mean_difference": 0.49, "mean_absolute_difference_as_percent_of_the_mean_size": 13.0, "mean_absolute_difference_in_changes_between_members_as_percent_of_their_mean_size": null}, "r²SCAN against HSE06": {"on_each_member's_sign": {"agree": 4, "disagree": 0}, "on_each_pair's_order": {"agree": 0, "disagree": 0, "too_close_to_tell": 6}, "mean_difference": -0.63, "mean_absolute_difference_as_percent_of_the_mean_size": 16.7, "mean_absolute_difference_in_changes_between_members_as_percent_of_their_mean_size": null}}}]}